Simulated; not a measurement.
{"material": "amorphous Si₆₉Al₃₁ oxynitride with 7% N", "family": "silicate glasses and oxynitrides", "design": {"base": "Si", "second": "Al", "second_percent": 31, "third": null, "third_percent": 0, "fourth": null, "fourth_percent": 0, "nitrogen": 7}, "nominal_atomic_percent": {"Al": 11.14, "N": 4.48, "O": 59.58, "Si": 24.8}, "method": "One cell of this glass, which learned potentials quenched from the melt and DFT then relaxed. One cell's values scatter about the glass's. Springs kept the hot anions from pairing. So fast a quench leaves more disorder than a real glass has, and the composition may really crystallise or unmix. VASP then calculated the cells in r²SCAN+rVV10 at one k-point, without spin. A cell counts as relaxed if no force is over 0.15 eV/Å. A learned potential proposes how the ions follow a strain or a field, and directions in which it slides are pinned. That can leave one cell's modulus a fifth too high. The moduli are Voigt's averages, an upper bound. Neighbours are counted within 1.32 times the cation's usual distance to its three nearest anions, and their means are over the cations. The mean bond length averages each kind of bond's median. The formation energy is from the elements' crystals and molecules, whose runs had their own cutoff and k-meshes, with no correction. The electrons' responses are plain r²SCAN's. The spectrum is of independent electrons on a finer mesh, with the empty bands raised by HSE06's shift. Tauc's line is fitted where α is 30,000 to 200,000 per cm, and no gap is given where it ends well below the cells' lowest transitions. The index is at 633 nm, from ε∞ in a finite field, with that spectrum's dispersion.", "check_against_measurements": {"summary": "Against measurements on dense films and bulk glasses of oxides and oxynitrides, this method's mean error, and its root-mean-square error in a change, were: density 1% low and 5% (45 cases); Young's modulus 18% low and 21% (29 cases); index 1% high and 3% (34 cases); dielectric constant κ 3% low and 37% (76 cases); Tauc gap 13% low and 23% (31 cases, and 1 with no value). Over amorphous materials of all sorts, they were 1% high and 2% for 50 bond lengths, and 1% high and 13% for 53 coordination numbers. No formation energy or thermal conductivity was compared.", "properties": {"density": {"bar": "met", "least_change_taken_as_resolved": "12%"}, "Young's modulus": {"bar": "missed, with an error in a change of 21% (23% among films), against a bar of 11% and 64% for predicting no change", "least_change_taken_as_resolved": "26%"}, "refractive index": {"bar": "missed, with an error in a change of 4.1% among films, against a bar of 3.5% and 19% for predicting no change", "least_change_taken_as_resolved": "7%"}, "dielectric constant κ": {"bar": "missed, with an error in a change of 37% (45% among films), against a bar of 15% and 90% for predicting no change", "least_change_taken_as_resolved": "57%"}, "Tauc gap": {"bar": "missed, with an error in a change of 23%, against a bar of 9% and 39% for predicting no change", "least_change_taken_as_resolved": "26%"}, "mean bond length": {"bar": "missed, with an error in a change of 2.7% among films, against a bar of 2% and 22% for predicting no change", "least_change_taken_as_resolved": "4%"}, "mean coordination number": {"bar": "missed, with an error in a change of 13% (15% among films), against a bar of 10% and 69% for predicting no change", "least_change_taken_as_resolved": "17%"}}}, "atoms_in_the_cell": {"Al": 12, "N": 4, "O": 60, "Si": 24}, "density_g_per_cm3": 2.612, "youngs_modulus_gpa": 112.443, "mean_coordination": 4.111, "mean_bond_length_angstrom": 1.685, "formation_energy_ev_per_atom": -2.882, "bulk_modulus_gpa": 75.067, "shear_modulus_gpa": 44.965, "failures": [], "structure_from_the_learned_potential": {"cubic_cell_side_angstrom": 10.884, "positions_angstrom": {"Al": [[1.448, 6.328, 8.044], [4.453, 9.464, 6.979], [8.372, 6.516, 3.859], [8.308, 1.853, 10.05], [0.647, 3.067, 8.773], [7.185, 8.545, 8.657], [8.858, 8.757, 6.08], [1.295, 3.511, 1.502], [4.235, 1.097, 7.56], [8.552, 2.092, 4.944], [8.216, 9.593, 3.586], [9.009, 3.084, 7.729]], "N": [[7.913, 9.629, 7.411], [1.599, 5.092, 2.398], [4.352, 7.874, 10.492], [1.979, 1.934, 2.097]], "O": [[9.727, 9.862, 4.824], [6.379, 5.444, 6.386], [10.766, 6.248, 8.841], [9.634, 7.464, 6.887], [7.86, 1.551, 8.178], [2.452, 5.952, 10.685], [4.182, 1.924, 6.108], [1.422, 3.492, 10.593], [8.654, 4.977, 7.77], [4.082, 4.043, 10.124], [4.356, 5.435, 2.36], [7.054, 8.9, 10.498], [4.558, 2.58, 1.367], [5.361, 8.424, 8.146], [10.426, 3.776, 2.047], [1.217, 8.574, 4.805], [10.281, 1.971, 5.108], [8.059, 7.098, 8.936], [8.304, 2.698, 3.363], [8.5, 9.454, 1.883], [8.049, 3.287, 6.187], [6.243, 6.917, 1.186], [1.46, 1.601, 8.261], [3.788, 3.044, 3.81], [6.823, 5.915, 3.432], [4.712, 5.938, 8.321], [0.088, 4.457, 4.576], [8.365, 0.22, 10.54], [0.799, 10.084, 8.978], [4.27, 1.625, 9.164], [1.878, 2.928, 5.619], [10.702, 3.444, 7.131], [4.263, 0.535, 2.966], [3.133, 10.561, 7.617], [2.889, 7.492, 1.87], [5.411, 9.562, 1.496], [1.587, 6.561, 6.374], [6.484, 4.212, 1.526], [9.875, 9.034, 10.586], [5.628, 0.015, 7.194], [9.85, 6.265, 2.92], [0.972, 10.768, 3.534], [8.769, 5.598, 5.233], [1.918, 4.564, 8.495], [0.884, 10.649, 0.775], [2.948, 6.598, 4.25], [3.971, 4.496, 6.117], [6.388, 2.587, 10.343], [6.531, 1.16, 1.761], [7.732, 0.774, 5.662], [6.643, 10.309, 3.689], [0.846, 10.652, 6.343], [2.706, 7.508, 8.519], [5.62, 3.578, 8.046], [3.631, 8.421, 5.93], [8.332, 2.658, 0.778], [10.185, 1.256, 2.076], [8.091, 8.125, 4.549], [1.522, 8.347, 10.751], [9.758, 2.753, 9.316]], "Si": [[0.032, 5.096, 3.094], [5.064, 2.958, 9.443], [0.314, 3.203, 5.559], [7.881, 4.916, 6.28], [2.929, 6.103, 2.742], [0.501, 10.011, 4.874], [3.452, 3.125, 5.383], [4.255, 7.384, 8.862], [5.109, 4.868, 7.186], [9.247, 2.572, 2.089], [1.492, 0.066, 7.805], [3.626, 1.992, 2.564], [2.354, 7.557, 5.393], [6.223, 2.657, 1.159], [0.531, 9.567, 10.499], [2.788, 7.481, 0.275], [2.565, 4.527, 9.998], [5.953, 5.608, 2.155], [7.328, 0.294, 7.128], [9.347, 6.535, 8.163], [5.73, 8.298, 0.559], [5.715, 10.828, 2.506], [8.509, 9.675, 0.304], [0.832, 0.676, 2.129]]}}, "structure_relaxed_by_dft": {"cubic_cell_side_angstrom": 10.859, "positions_angstrom": {"Al": [[1.44, 6.313, 8.031], [4.45, 9.436, 6.959], [8.345, 6.507, 3.852], [8.283, 1.846, 10.02], [0.645, 3.063, 8.75], [7.165, 8.529, 8.646], [8.839, 8.732, 6.076], [1.287, 3.511, 1.491], [4.221, 1.087, 7.543], [8.519, 2.09, 4.933], [8.195, 9.577, 3.591], [8.981, 3.08, 7.719]], "N": [[7.913, 9.611, 7.409], [1.59, 5.092, 2.383], [4.342, 7.863, 10.471], [1.979, 1.937, 2.086]], "O": [[9.701, 9.84, 4.808], [6.367, 5.454, 6.374], [10.744, 6.219, 8.843], [9.616, 7.44, 6.885], [7.843, 1.552, 8.159], [2.456, 5.942, 10.661], [4.166, 1.908, 6.088], [1.419, 3.486, 10.56], [8.628, 4.965, 7.762], [4.083, 4.034, 10.102], [4.346, 5.418, 2.33], [7.03, 8.888, 10.48], [4.575, 2.569, 1.355], [5.355, 8.404, 8.128], [10.393, 3.774, 2.036], [1.21, 8.544, 4.784], [10.249, 1.972, 5.083], [8.032, 7.079, 8.934], [8.266, 2.705, 3.357], [8.472, 9.423, 1.889], [8.02, 3.283, 6.174], [6.249, 6.904, 1.182], [1.47, 1.603, 8.234], [3.795, 3.054, 3.791], [6.796, 5.897, 3.437], [4.695, 5.923, 8.306], [0.079, 4.461, 4.558], [8.361, 0.217, 10.516], [0.783, 10.056, 8.948], [4.267, 1.609, 9.15], [1.871, 2.92, 5.584], [10.673, 3.442, 7.113], [4.244, 0.537, 2.97], [3.127, 10.525, 7.598], [2.885, 7.489, 1.879], [5.386, 9.53, 1.515], [1.572, 6.541, 6.361], [6.486, 4.21, 1.504], [9.844, 8.989, 10.558], [5.614, 0.008, 7.179], [9.813, 6.269, 2.901], [0.982, 10.74, 3.518], [8.759, 5.59, 5.221], [1.922, 4.553, 8.463], [0.863, 10.632, 0.762], [2.951, 6.562, 4.247], [3.959, 4.486, 6.101], [6.392, 2.57, 10.308], [6.527, 1.137, 1.762], [7.709, 0.769, 5.648], [6.62, 10.282, 3.704], [0.84, 10.628, 6.324], [2.694, 7.496, 8.498], [5.611, 3.566, 8.022], [3.626, 8.399, 5.909], [8.293, 2.642, 0.785], [10.161, 1.258, 2.079], [8.064, 8.108, 4.553], [1.515, 8.329, 10.728], [9.741, 2.741, 9.302]], "Si": [[0.027, 5.102, 3.076], [5.062, 2.945, 9.424], [0.309, 3.206, 5.539], [7.864, 4.911, 6.266], [2.927, 6.089, 2.733], [0.501, 9.985, 4.855], [3.446, 3.118, 5.361], [4.243, 7.371, 8.843], [5.099, 4.862, 7.167], [9.221, 2.571, 2.091], [1.492, 0.064, 7.784], [3.627, 1.997, 2.547], [2.349, 7.531, 5.38], [6.25, 2.642, 1.154], [0.518, 9.54, 10.469], [2.783, 7.473, 0.282], [2.567, 4.521, 9.969], [5.944, 5.593, 2.143], [7.312, 0.291, 7.116], [9.323, 6.514, 8.166], [5.715, 8.283, 0.564], [5.694, 10.798, 2.516], [8.485, 9.646, 0.308], [0.837, 0.679, 2.119]]}}, "run_times": ["melt and quench on the learned potential PET-MAD-S 1.6 (with VASP's single points, to correct its pressure), 6 runs (95 to 103 atoms): 4,085 to 5,895 s each on 4 vCPUs (AMD EPYC, Intel Xeon).", "r²SCAN+rVV10 relaxation in VASP, 6 runs (95 to 103 atoms): 195 to 405 s each on 16 vCPUs (AMD EPYC, Intel Xeon).", "r²SCAN response to a field in VASP, 4 runs (95 to 103 atoms): 666 to 1,210 s each on 16 vCPUs (AMD EPYC, Intel Xeon).", "r²SCAN response to a field in VASP (again, by damped steps, as the Born charges had missed their sum rule) (100 atoms): 2,401 s on 16 vCPUs (AMD EPYC).", "r²SCAN+rVV10 force constants in VASP, 4 runs (95 to 103 atoms): 351 to 757 s each on 16 vCPUs (AMD EPYC, Intel Xeon).", "r²SCAN+rVV10 elastic constants in VASP, 6 runs (95 to 103 atoms): 593 to 1,527 s each on 16 vCPUs (AMD EPYC, Intel Xeon).", "HSE06 levels in VASP, 4 runs (95 to 103 atoms): 109 to 154 s each on 16 vCPUs (AMD EPYC, Intel Xeon).", "r²SCAN optical spectrum in VASP, 4 runs (95 to 103 atoms): 278 to 721 s each on 16 vCPUs (AMD EPYC, Intel Xeon)."]}